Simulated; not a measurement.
{"formula": "Ta2NbZn", "space_group": "P4/mmm", "property": "Bader charges", "method": {"name": "r²SCAN, with Bader's analysis of the density", "program": "our DFT code", "known_error": "In our tests on over 100 crystals, our DFT code's and VASP's mean charges of an element differed by 0.01 e in the median, and by about 0.3 e at most, in perchlorates, where our DFT code's match a calculation with all the electrons."}, "notes": ["A Bader charge is not an oxidation state: in a salt it's usually smaller, and in an alloy it also counts how the atoms share the space.", "Our own script averages the atoms' charges, and gives any maximum of the density on a bond between two like atoms of a non-metal or metalloid to those atoms.", "Electrons between the atoms, as in an electride, count as an atom's unless the density has a maximum there.", "The values leave out spin–orbit coupling."], "values": {"mean_charges_e": {"Ta": 0.29, "Nb": 0.1, "Zn": -0.68}, "mean_basin_volumes_Å3": {"Ta": 17.8, "Nb": 16.5, "Zn": 15.8}}, "structure": {"cell": {"a": 3.353, "c": 6.038}, "sites": [["Ta", "2g", 0, 0, 0.2523], ["Nb", "1c", 0.5, 0.5, 0], ["Zn", "1d", 0.5, 0.5, 0.5]], "relaxed_in": "r²SCAN", "starting_structure": "a calculated one from the Alexandria database"}, "ground_state": {"method": "r²SCAN", "program": "our DFT code", "energy_above_hull_meV_per_atom": 92, "magnetic_order": "none"}, "run_times": {"this_property": ["Our DFT code, r²SCAN single point with Bader charges (4 atoms, 3,150 k-points): 43 s on 4 vCPUs (Intel Xeon)."]}}